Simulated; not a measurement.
{"formula": "YScO3", "space_group": "Ibca", "property": "point defect", "of": {"defect": "Mg on Sc's site", "site": ["Sc", "8b", 0.25, 0.25, 0.25]}, "method": {"name": "HSE06 supercell at one k-point, with the atoms relaxed from where r²SCAN left them after a search in PBEsol, and corrected for its size, with r²SCAN's changes of energy in a larger supercell of 160 atoms", "program": "VASP 6.6.1, with our DFT code for the band gap and the permittivities, and pydefect 0.10.1 for the correction", "known_error": "Only two deep acceptors' levels were checked, which were 0.06 and 0.13 eV deeper than measured; it binds localised holes less deeply than our study in r²SCAN, by up to 2 eV in the widest gaps; those tests had no larger supercell and no relaxation in the hybrid."}, "notes": ["This Mg has no valence electron left to give once the defect's charge is −1, so at +1 the further holes are on the host's atoms. Only the nearest neighbours are listed, so longer bonds may be left out. An element's sites are numbered in the order in which the structure lists them.", "The remaining notes are on the crystal's structure and ground state.", "The gap in r²SCAN is typically 20 to 30% too narrow, by our tests."], "caution": "Some of these results are doubtful; see the notes after them.", "structure": {"cell": {"a": 10.187, "b": 10.213, "c": 10.293}, "sites": [["Y", "8d", 0.25, 0.0322, 0], ["Y", "8e", 0, 0.25, 0.0361], ["Sc", "8b", 0.25, 0.25, 0.25], ["Sc", "8c", 0.4626, 0, 0.25], ["O", "16f", 0.1098, 0.1505, 0.8744], ["O", "16f", 0.1163, 0.1082, 0.1616], ["O", "16f", 0.1577, 0.1224, 0.6182]], "relaxed_in": "r²SCAN", "starting_structure": "an ordered model of a disordered alloy, made by putting other elements into a structure from the Materials Project or the Crystallography Open Database and relaxing it with the learned potential PET-OMat"}, "values": {"host_band_gap_eV": 5.64, "stable_charges": [1, -1], "further_charges_may_be_stable": true, "transition_levels": [{"charges": "+1/-1", "above_valence_band_eV": 0.82, "below_conduction_band_eV": 4.82}]}, "ground_state": {"method": "r²SCAN", "program": "our DFT code", "energy_above_hull_meV_per_atom": 38, "magnetic_order": "none"}, "notes_on_the_results": {"notes": ["Charges from +1 to −1 were calculated, in a supercell of 80 atoms whose images lie 10.2 Å apart. There, at one mean-value k-point, away from Γ, VASP relaxed 47 defect structures with PBEsol, and then, with r²SCAN, the best at each charge that the defect held. A relaxation stops, often at its first step in the second functional, once it is predicted to gain under 4 meV more in the first or 8 meV in the second, and that gain is counted. One that runs out of steps may have up to 50 meV left. The size correction (after Kumagai and Oba) uses a static permittivity of 14.6 to 17.7 by axis. Each of two sites of Sc had its own search through the charges. The numbers here are for the site Sc1, on which the defect costs least in r²SCAN, to within 0.05 eV, at a charge of 0.", "VASP then relaxed the perfect cell and four of the defect's structures in HSE06, on the same lattice. The perfect cell's atoms moved by up to 0.01 Å, which gained 0.01 eV, and the defect's structures were given the same moves beforehand. The valence-band top is the perfect cell's highest level, moved by r²SCAN's step from its k-point to the true top. The gap of 5.64 eV is HSE06's by our DFT code on r²SCAN's structure, plus the 0.02 eV by which relaxing widened it at the cell's k-point.", "With r²SCAN, VASP also relaxed the states that are stable or nearly so in a larger supercell, of 160 atoms whose images lie 14.4 Å apart, and corrected them likewise. That changed their energies by +0.01 eV at +1, 0.00 eV at 0 and 0.00 eV at −1. HSE06 wasn't run in that cell, and its energies at those charges are given the same changes.", "As the Fermi level rises through the gap, the defect's charge goes from +1 to −1. (+1/−1) lies 0.82 eV above the valence-band top and 4.82 eV below the conduction-band bottom. It takes more than one electron at once (negative U), and there the charge 0 lies 0.15 eV higher.", "Counting from the valence-band top, the study from r²SCAN's energies, in HSE06's gap of 5.62 eV on r²SCAN's structure, has (+1/0) unsettled at 0.39 eV; (0/−1) at 1.01 eV. That study's energy at a charge of 0 isn't plain r²SCAN's, whose self-interaction tends to spread a carrier. The trapped hole's energy is taken from its orbital, as calculated in the same structure without that carrier.", "At a charge of −1, it has 6 O at 2.11 to 2.28 Å, where Sc had 6 O at 2.11 to 2.19 Å. At a charge of +1, it has 6 O at 1.97 to 2.30 Å, where Sc had 6 O at 2.11 to 2.19 Å, and lies 0.3 Å off the site, and two O have formed a bond of 1.50 Å.", "At a charge of 0 the run of a structure that isn't among the stable ones in r²SCAN didn't finish soundly, and is left out.", "The defect's own relaxation in HSE06 gained 0.05 eV at +1, 0.02 eV at 0 and 0.01 eV at −1. With self-interaction taken out, the study in r²SCAN traps a hole 1.01 eV from the valence-band top, at a charge of 0. Methods can differ by half an eV or more on such a carrier, even on one structure.", "The following capture's numbers are only for information, and aren't settled, since one of its two states isn't counted as stable. At a charge of 0 the defect can capture an electron from the conduction-band bottom, which frees 4.96 eV. The atoms then move, by 2.2 amu^½ Å in mass-weighted distance, and give 1.37 eV to phonons, so the emission peaks at 3.60 eV. Of that relaxation, 0.34 eV is the correction for the cell's size, mostly for the ions' polarisation beyond it. The motion and its forces are only those within the cell. By the forces that set off that motion, the phonons' mean energy is 54 meV, and so the Huang–Rhys factor is 25. That makes the band 0.64 eV wide at half its height in the cold, and 0.72 eV at 300 K. The two states' parabolas cross 2.4 eV up, which is the classical barrier to capture without light. Any error in HSE06's gap passes into these energies. This capture is at the level (0/−1), 0.67 eV above the valence-band top and 4.96 eV below the conduction-band bottom. That isn't among the levels above, since the state at a charge of 0 misses being stable by 0.15 eV where it comes nearest. In that state, with one unpaired electron and 67% of the atoms' spin on one O, it has 6 O at 2.09 to 2.38 Å, where Sc had 6 O at 2.11 to 2.19 Å.", "The levels on the other site are only for information, and are from r²SCAN's energies in the first supercell, counted from HSE06's valence-band top. On Sc2 it costs 0.09 eV more in mid-gap, and has (+1/0) unsettled at 0.71 eV; (0/−1) at 1.05 eV.", "HSE06 often makes so wide a gap too narrow, by a few tenths of an eV or, in the widest, by over 2 eV, so levels may lie further from one edge or both than is given, and one just inside the true gap may be missed.", "The remaining notes are on the crystal's structure and ground state.", "Another structure of this formula, one from the Materials Project in space group Pnma, lies 23 meV per atom below the crystal."]}, "run_times": {"this_property": ["Our DFT code, r²SCAN single point (40 atoms, 3×3×3 k-mesh): 17 s on 4 vCPUs (AMD EPYC).", "Our DFT code, HSE06 single point with band energies (40 atoms, 16 k-points, bands at 5 k-points): 5.4 min on 16 vCPUs (Intel Xeon).", "Our DFT code, r²SCAN single point with band energies (40 atoms, 32 k-points, bands at 4 k-points): 28 s on 4 vCPUs (Intel Xeon 6975P-C).", "Our DFT code, r²SCAN DFPT Γ-point phonons, permittivity and Born charges with their ground state (40 atoms, 3×3×3 k-mesh, further k-points of its own for the field's response): 7 s on one H100 GPU.", "pydefect, finite-size charge corrections, 69 runs: 2 to 5 s each on 4 vCPUs (AMD EPYC), summing to 3.2 min.", "Its runs, timed or not, include those on the perfect crystal, and the semilocal search for the defect's structures."]}}